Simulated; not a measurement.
{"formula": "C13H9Cl2N5", "space_group": "P-1", "property": "band gap", "method": {"name": "HSE06, without phonons or spin–orbit coupling, but for the values that name the coupling", "program": "dft", "known_error": "In our tests on crystals of molecules or rare-gas atoms, HSE06's gap was 2 to 4.6 eV narrower than our G₀W₀'s and 3.8 narrower than one measured band gap, though 0.3 above one edge of absorption."}, "notes": ["Coordinates of k are in the reciprocal axes of the conventional cell."], "structure": {"cell": {"a": 7.117, "b": 9.721, "c": 9.872, "alpha": 80.91, "beta": 69.21, "gamma": 78.13}, "sites": [["C", "2i", 0.0256, 0.3185, 0.122], ["C", "2i", 0.0345, 0.8129, 0.0414], ["C", "2i", 0.0904, 0.2109, 0.0304], ["C", "2i", 0.1228, 0.1188, 0.579], ["C", "2i", 0.1637, 0.5947, 0.8582], ["C", "2i", 0.1861, 0.9836, 0.634], ["C", "2i", 0.2227, 0.7274, 0.0227], ["C", "2i", 0.2212, 0.2291, 0.5765], ["C", "2i", 0.2864, 0.6192, 0.9323], ["C", "2i", 0.3447, 0.9576, 0.6905], ["C", "2i", 0.3801, 0.2039, 0.6325], ["C", "2i", 0.4177, 0.438, 0.6907], ["C", "2i", 0.4388, 0.0685, 0.6922], ["H", "2i", 0.016, 0.1025, 0.888], ["H", "2i", -0.0033, 0.1399, 0.5379], ["H", "2i", 0.1129, 0.8964, 0.6338], ["H", "2i", 0.111, 0.4492, 0.7499], ["H", "2i", 0.1771, 0.334, 0.5296], ["H", "2i", 0.2386, 0.1465, 0.0161], ["H", "2i", 0.3205, 0.7444, 0.0792], ["H", "2i", 0.394, 0.8526, 0.7344], ["H", "2i", 0.4327, 0.5528, 0.9172], ["N", "2i", 0.2223, 0.4824, 0.7715], ["N", "2i", 0.2634, 0.5788, 0.4262], ["N", "2i", 0.3125, 0.6911, 0.4477], ["N", "2i", 0.4248, 0.4952, 0.3416], ["N", "2i", 0.4842, 0.3148, 0.6279], ["Cl", "2i", 0.1808, 0.3491, 0.2116], ["Cl", "2i", 0.3744, 0.9619, 0.2276]], "relaxed_in": "r²SCAN+rVV10", "starting_structure": "a measured one from the Crystallography Open Database"}, "values": {"band_gap_eV": 4.14, "gap_type": "indirect", "valence_top_at": "Γ", "conduction_bottom_at": "zone-boundary point k = (0.5, 0, 0)", "least_direct_gap_eV": 4.21, "least_direct_gap_at": "zone-boundary point k = (0.5, 0, 0.5)", "band_gap_with_spin_orbit_eV": 4.14}, "ground_state": {"method": "r²SCAN+rVV10", "program": "dft", "energy_above_hull_meV_per_atom": 361, "band_gap_eV": 3.32, "magnetic_order": "none"}, "notes_on_the_results": {"notes": ["Spin–orbit coupling doesn't change the gap in r²SCAN on this structure, and so is taken not to change HSE06's.", "The remaining notes are on the crystal's structure and ground state.", "Its volume ends 7% smaller than in the measured structure from which it began. The calculation leaves out thermal and zero-point expansion."]}, "run_times": {"this_property": ["HSE06 single point with band energies (58 atoms, 12 k-points, bands at 6 k-points): 53 s on 32 vCPUs (Intel Xeon).", "r²SCAN single point, 2 runs (58 atoms): 12 s (18 k-points) and 14 s (72 k-points) on 16 vCPUs.", "r²SCAN single point with band energies, 2 runs (58 atoms, 18 k-points): 12 s (bands at 51 k-points) and 38 s (bands at 77 k-points) on 16 vCPUs.", "r²SCAN+SOC single point with band energies (58 atoms, 18 k-points, with a search for the band edges over many further k-points): 17 s on 16 vCPUs (AMD EPYC).", "Together these used 53 vCPU-minutes.", "Of these, the runs added for a study of the band edges with spin–orbit coupling (methods run: r²SCAN, r²SCAN+SOC) used 25 vCPU-minutes.", "A calculation may also rest on runs that weren't added for it."]}}